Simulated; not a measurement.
{"formula": "VS3O9", "space_group": "Cc", "property": "phonon spectrum", "method": {"name": "harmonic phonons by finite displacements in r²SCAN+U", "program": "The DFT code for the forces and phonopy 4.13 for the interpolation, with our own scripts for the force constants and sums", "known_error": "In our tests of r²SCAN on magnetic insulators, mostly with a U, the highest optical frequency at Γ, without any longitudinal shift, was typically 1% from the measured one and at worst 35% (17 crystals), and the entropy, which lacks the spins' part, up to 22% too low (4)."}, "notes": ["The force constants are from frozen waves at 8 distinct wavevectors, on a superlattice that is at least 13 Å across.", "Its magnetic state has less symmetry than its space group, as has any distortion that comes with it, which can split modes, and where it makes two kinds of one named point, the softer is listed.", "The LO–TO splitting is from Born charges and ε∞ found by perturbation theory with PBEsol+U, on the crystal as relaxed in PBEsol+U, with a U of 2.4 eV on V, so the longitudinal modes and the highest frequency are less sure than the rest.", "The optical frequencies at Γ are without the shift of the longitudinal modes.", "The sums over the modes are given whether or not the crystal survives to each temperature, and leave out anharmonicity, thermal expansion and the spins' part.", "An instability between the calculated wavevectors could be missed, as could a weak one to a uniform strain.", "The Debye temperature is that of a Debye spectrum with the same mean frequency, and can lie far from the usual one, which rests on the sound waves.", "A negative frequency is an imaginary one.", "Wavevectors q are in the reciprocal axes of the conventional cell.", "The remaining notes are on the crystal's structure and ground state.", "In our tests on oxides, the gap in r²SCAN with a U missed measured ones by 0.5 eV on average, and was about as often too wide as too narrow.", "r²SCAN+U can choose the wrong magnetic order, or give one to a crystal that really has none."], "caution": "Some of these results are doubtful; see the notes after them.", "values": {"has_imaginary_modes": false, "highest_frequency_cm-1": 1383, "optical_frequencies_at_gamma_cm-1": [40, 49, 51, 67, 92, 102, 104, 107, 110, 114, 118, 120, 128, 141, 141, 146, 158, 165, 168, 179, 185, 195, 210, 228, 235, 244, 247, 254, 277, 303, 306, 311, 314, 336, 337, 341, 345, 375, 387, 442, 442, 489, 492, 494, 495, 515, 519, 552, 554, 580, 585, 588, 593, 661, 661, 696, 698, 724, 732, 971, 1006, 1058, 1059, 1111, 1119, 1166, 1190, 1190, 1199, 1204, 1217, 1292, 1305, 1352, 1354], "highest_longitudinal_frequency_at_gamma_cm-1": 1378, "frequencies_at_zone_boundary_cm-1": {"q = (0, 0, 1/2)": [25, 26, 53, 54, 60, 60, 70, 70, 104, 104, 107, 107, 114, 115, 122, 122, 136, 136, 155, 155, 166, 166, 179, 180, 215, 215, 238, 238, 252, 252, 262, 262, 302, 302, 316, 316, 338, 338, 343, 343, 382, 382, 442, 442, 491, 491, 495, 495, 517, 517, 554, 554, 583, 583, 591, 591, 661, 661, 697, 697, 728, 728, 988, 988, 1059, 1059, 1114, 1114, 1191, 1192, 1193, 1193, 1217, 1217, 1299, 1300, 1354, 1354], "q = (1, 0, 0)": [31, 44, 52, 56, 66, 71, 82, 95, 101, 104, 108, 109, 113, 118, 125, 125, 139, 141, 147, 148, 158, 161, 177, 190, 195, 207, 233, 233, 249, 252, 260, 278, 293, 293, 313, 315, 337, 337, 344, 354, 384, 386, 442, 444, 488, 489, 497, 499, 520, 524, 554, 554, 581, 582, 595, 599, 661, 661, 696, 703, 728, 731, 974, 1010, 1057, 1065, 1113, 1115, 1165, 1190, 1197, 1202, 1209, 1237, 1295, 1305, 1349, 1383], "q = (1/2, 1/2, 1/2)": [41, 42, 53, 66, 69, 71, 81, 85, 92, 96, 103, 108, 113, 118, 127, 129, 136, 140, 153, 157, 161, 168, 182, 187, 197, 204, 230, 233, 240, 250, 268, 280, 292, 302, 312, 315, 335, 338, 340, 345, 377, 386, 444, 444, 489, 491, 498, 499, 523, 526, 554, 556, 582, 587, 592, 595, 661, 662, 705, 708, 727, 730, 978, 987, 1059, 1063, 1112, 1115, 1179, 1182, 1197, 1199, 1207, 1213, 1300, 1305, 1352, 1356], "q = (1/2, 1/2, 0)": [42, 44, 55, 64, 71, 80, 83, 86, 95, 98, 102, 104, 107, 120, 122, 125, 139, 143, 149, 153, 158, 169, 178, 192, 197, 216, 229, 236, 240, 247, 261, 269, 290, 300, 304, 318, 335, 338, 342, 348, 382, 386, 444, 445, 489, 492, 498, 500, 524, 526, 554, 556, 586, 588, 591, 594, 661, 664, 706, 709, 725, 731, 969, 1009, 1059, 1061, 1113, 1114, 1178, 1180, 1196, 1200, 1209, 1230, 1297, 1315, 1350, 1360], "q = (1, 0, 1/2)": [48, 48, 60, 60, 77, 77, 83, 83, 102, 102, 109, 109, 117, 117, 125, 125, 133, 133, 141, 141, 163, 163, 181, 182, 212, 213, 234, 234, 247, 247, 265, 265, 291, 291, 322, 322, 337, 337, 349, 349, 382, 382, 443, 443, 488, 488, 497, 497, 522, 522, 553, 553, 584, 584, 594, 594, 661, 661, 699, 699, 728, 728, 982, 982, 1058, 1058, 1114, 1114, 1189, 1190, 1194, 1195, 1216, 1216, 1300, 1300, 1354, 1354]}, "dispersion_cm-1": {"(ζ, 0, 0)": {"ζ = 0": [0, 0, 0, 40, 49, 51, 67, 92, 104, 106, 107, 112, 115, 118, 120, 134, 141, 143, 148, 158, 166, 168, 179, 185, 197, 210, 228, 235, 245, 247, 254, 277, 303, 306, 314, 327, 337, 339, 345, 351, 375, 390, 442, 444, 489, 492, 494, 495, 519, 520, 552, 554, 585, 587, 593, 593, 661, 662, 698, 702, 728, 732, 971, 1007, 1058, 1064, 1111, 1119, 1167, 1190, 1190, 1199, 1217, 1234, 1295, 1305, 1354, 1379], "ζ = 1/2*": [-10, 22, 54, 55, 58, 67, 74, 80, 100, 100, 111, 113, 118, 119, 126, 126, 138, 140, 149, 149, 164, 170, 172, 189, 193, 206, 232, 234, 247, 251, 263, 272, 299, 300, 313, 320, 337, 337, 344, 352, 380, 389, 442, 444, 488, 489, 497, 497, 518, 522, 553, 554, 582, 584, 595, 597, 661, 661, 696, 702, 728, 732, 973, 1008, 1058, 1064, 1113, 1120, 1168, 1191, 1193, 1201, 1216, 1234, 1295, 1305, 1351, 1380], "ζ = 1": [31, 44, 52, 56, 66, 71, 82, 95, 101, 104, 108, 109, 113, 118, 125, 125, 139, 141, 147, 148, 158, 161, 177, 190, 195, 207, 233, 233, 249, 252, 260, 278, 293, 293, 313, 315, 337, 337, 344, 354, 384, 386, 442, 444, 488, 489, 497, 499, 520, 524, 554, 554, 581, 582, 595, 599, 661, 661, 696, 703, 728, 731, 974, 1010, 1057, 1065, 1113, 1115, 1165, 1190, 1197, 1202, 1209, 1237, 1295, 1305, 1349, 1383]}, "(0, ζ, 0)": {"ζ = 0": [0, 0, 0, 42, 49, 51, 67, 92, 101, 105, 109, 110, 114, 118, 121, 128, 141, 142, 146, 158, 165, 168, 179, 191, 195, 210, 228, 237, 244, 247, 254, 282, 303, 308, 311, 327, 336, 337, 341, 349, 375, 387, 442, 443, 491, 492, 494, 496, 515, 533, 552, 554, 580, 588, 592, 607, 661, 662, 696, 724, 725, 733, 973, 1006, 1059, 1066, 1111, 1119, 1166, 1190, 1191, 1202, 1204, 1223, 1292, 1328, 1352, 1355], "ζ = 1/2*": [45, 48, 63, 66, 75, 77, 79, 85, 90, 94, 103, 105, 111, 118, 121, 126, 137, 141, 151, 153, 158, 166, 179, 188, 198, 217, 228, 236, 240, 247, 262, 276, 289, 296, 305, 317, 335, 336, 343, 346, 379, 390, 444, 444, 488, 492, 498, 500, 525, 527, 554, 556, 584, 588, 591, 596, 661, 664, 706, 712, 725, 731, 968, 1009, 1057, 1064, 1110, 1114, 1177, 1179, 1196, 1199, 1210, 1228, 1297, 1314, 1351, 1361], "ζ = 1": [31, 44, 52, 56, 66, 71, 82, 95, 101, 104, 108, 109, 113, 118, 125, 125, 139, 141, 147, 148, 158, 161, 177, 190, 195, 207, 233, 233, 249, 252, 260, 278, 293, 293, 313, 315, 337, 337, 344, 354, 384, 386, 442, 444, 488, 489, 497, 499, 520, 524, 554, 554, 581, 582, 595, 599, 661, 661, 696, 703, 728, 731, 974, 1010, 1057, 1065, 1113, 1115, 1165, 1190, 1197, 1202, 1209, 1237, 1295, 1305, 1349, 1383]}, "(0, 0, ζ)": {"ζ = 0": [0, 0, 0, 40, 49, 51, 67, 92, 102, 104, 107, 110, 114, 118, 120, 129, 141, 141, 153, 158, 168, 168, 183, 185, 195, 210, 228, 235, 247, 249, 254, 277, 305, 306, 313, 314, 336, 337, 342, 345, 375, 387, 442, 443, 489, 493, 495, 495, 517, 519, 552, 554, 581, 585, 590, 593, 661, 661, 696, 698, 724, 732, 971, 1007, 1058, 1059, 1111, 1119, 1171, 1190, 1198, 1199, 1217, 1223, 1295, 1305, 1354, 1354], "ζ = 1/4*": [-1, 23, 31, 44, 49, 55, 68, 89, 101, 103, 109, 110, 113, 116, 122, 126, 136, 142, 154, 157, 165, 168, 182, 182, 203, 215, 232, 236, 248, 253, 256, 270, 302, 306, 313, 315, 337, 338, 342, 344, 377, 385, 442, 443, 490, 492, 495, 495, 517, 519, 553, 554, 581, 584, 590, 592, 661, 661, 697, 698, 725, 731, 976, 1002, 1058, 1059, 1112, 1117, 1179, 1191, 1196, 1198, 1216, 1221, 1296, 1303, 1354, 1354], "ζ = 1/2": [25, 26, 53, 54, 60, 60, 70, 70, 104, 104, 107, 107, 114, 115, 122, 122, 136, 136, 155, 155, 166, 166, 179, 180, 215, 215, 238, 238, 252, 252, 262, 262, 302, 302, 316, 316, 338, 338, 343, 343, 382, 382, 442, 442, 491, 491, 495, 495, 517, 517, 554, 554, 583, 583, 591, 591, 661, 661, 697, 697, 728, 728, 988, 988, 1059, 1059, 1114, 1114, 1191, 1192, 1193, 1193, 1217, 1217, 1299, 1300, 1354, 1354]}}, "density_of_states": {"bin_width_cm-1": 100, "percent_of_modes": [12, 20, 11, 11, 8, 10, 3, 5, 0, 2, 3, 7, 4, 4]}, "mean_frequency_cm-1": 491, "mean_frequency_by_element_cm-1": {"V": 254, "S": 570, "O": 491}, "debye_temperature_of_the_mean_frequency_K": 942, "widest_gap_cm-1": 235, "branch_groups": [{"branches": 26, "range_cm-1": [0, 219], "kinetic_energy_percent": {"O": 67, "S": 26}}, {"branches": 10, "range_cm-1": [228, 327], "kinetic_energy_percent": {"O": 61, "V": 30}}, {"branches": 4, "range_cm-1": [335, 354], "kinetic_energy_percent": {"O": 82}}, {"branches": 2, "range_cm-1": [375, 391], "kinetic_energy_percent": {"O": 75, "V": 16}}, {"branches": 2, "range_cm-1": [442, 445], "kinetic_energy_percent": {"O": 97}}, {"branches": 4, "range_cm-1": [487, 500], "kinetic_energy_percent": {"O": 78, "S": 20}}, {"branches": 2, "range_cm-1": [515, 533], "kinetic_energy_percent": {"O": 59, "S": 40}}, {"branches": 2, "range_cm-1": [552, 557], "kinetic_energy_percent": {"O": 75, "S": 24}}, {"branches": 4, "range_cm-1": [580, 607], "kinetic_energy_percent": {"O": 71, "S": 26}}, {"branches": 2, "range_cm-1": [659, 664], "kinetic_energy_percent": {"O": 76, "S": 23}}, {"branches": 4, "range_cm-1": [696, 733], "kinetic_energy_percent": {"O": 71, "S": 28}}, {"branches": 2, "range_cm-1": [968, 1010], "kinetic_energy_percent": {"O": 76, "S": 24}}, {"branches": 2, "range_cm-1": [1057, 1066], "kinetic_energy_percent": {"O": 96}}, {"branches": 2, "range_cm-1": [1110, 1120], "kinetic_energy_percent": {"O": 85, "S": 15}}, {"branches": 6, "range_cm-1": [1165, 1237], "kinetic_energy_percent": {"O": 58, "S": 42}}, {"branches": 2, "range_cm-1": [1292, 1328], "kinetic_energy_percent": {"O": 56, "S": 44}}, {"branches": 2, "range_cm-1": [1349, 1383], "kinetic_energy_percent": {"O": 56, "S": 44}}], "zero_point_energy_meV_per_atom": 91.3, "vibrational_free_energy_meV_per_atom": {"50 K": 91, "100 K": 89, "200 K": 78, "298 K": 61, "600 K": -22, "1000 K": -184}, "vibrational_entropy_J_per_K_mol_atoms": {"50 K": 2.3, "100 K": 6.3, "200 K": 13.6, "298 K": 19.6, "600 K": 32.9, "1000 K": 44.4}, "isochoric_heat_capacity_J_per_K_mol_atoms": {"50 K": 3.9, "100 K": 8.0, "200 K": 13.2, "298 K": 16.4, "600 K": 21.3, "1000 K": 23.4}, "isochoric_specific_heat_at_298_K_J_per_g_K": 0.734, "mean_on_site_force_constant_N_per_m": {"V": 236, "S": 1011, "O": 367}, "rms_displacement_along_one_axis_at_298_K_Å": null, "rms_displacement_along_one_axis_at_0_K_Å": null, "rms_displacement_by_axis_at_298_K_Å": null}, "structure": {"cell": {"a": 13.334, "b": 6.692, "c": 9.607, "beta": 123.07}, "sites": [["V", "4a", 0, 0.2041, 0], ["S", "4a", 0.0455, 0.3383, 0.69], ["S", "4a", 0.2701, 0.0141, 0.7723], ["S", "4a", 0.3598, 0.3688, 0.7019], ["O", "4a", 0.0391, 0.3175, 0.8369], ["O", "4a", 0.0508, 0.4529, 0.1471], ["O", "4a", 0.1562, 0.0227, 0.1167], ["O", "4a", 0.2646, 0.1447, 0.8861], ["O", "4a", 0.2402, 0.4299, 0.5831], ["O", "4a", 0.3333, 0.1731, 0.3425], ["O", "4a", 0.3556, 0.123, 0.7208], ["O", "4a", 0.4132, 0.4431, 0.8709], ["O", "4a", 0.4462, 0.388, 0.6548]], "relaxed_in": "r²SCAN+U (U = 1 eV on V)", "starting_structure": "a calculated one from the Alexandria database"}, "ground_state": {"method": "r²SCAN+U", "program": "dft", "energy_above_hull_meV_per_atom": 89, "magnetic_order": "antiferromagnetic"}, "notes_on_the_results": {"notes": ["No mode is imaginary at the wavevectors that were calculated. Between them the interpolation dips to 19i cm⁻¹ in a few modes, which is probably its own error. Calculated directly at q = (1/6, 1/6, −1/6), where it gave 18i, the lowest mode is 17 cm⁻¹. The interpolation dips at q = (1/5, 1/5, −1/5) and q = (2/5, 0, 0) too, where there is no direct result.", "The zone's boundary is listed only where a wave doubles the cell. The softest mode there has 69% of its kinetic energy on O and 22% on S. O moves furthest.", "The displacements are unsettled and may be far off, and the sums at 50 to 200 K are less sure than the rest, since they rest on the longest waves, which the interpolation makes too soft.", "The forces are those of its calculated antiferromagnetic order at 0 K.", "The dispersion's lines are in the reciprocal axes of the conventional cell, and run from Γ up to the wave that doubles the primitive cell. A point with * is interpolated, which is least sure for the lowest branches, and can make a real mode imaginary. At ζ = 0 the longitudinal modes have their shift for that direction. The moments make some equivalent directions unlike. Each line is only one of those, and its indices don't say which. Here the interpolation may well make the lowest modes too soft."]}, "run_times": {"this_property": ["r²SCAN+U single point, 704 runs (spin-polarised): from 26 s (52 atoms, 48 k-points) to 6.2 min (104 atoms, 24 k-points) on 16 vCPUs, summing to 29 h.", "r²SCAN+U single point, 78 runs (312 atoms, 8 k-points, spin-polarised): 5.0 to 13 min each on 32 vCPUs (Intel Xeon), summing to 8.9 h.", "PBEsol+U single point, 2 runs (52 atoms, spin-polarised): 32 s (60 k-points) and 40 s (18 k-points) on 16 vCPUs.", "PBEsol+U relaxation (52 atoms, 18 k-points, spin-polarised, 11 steps): 92 s on 16 vCPUs (Intel Xeon).", "PBEsol+U single point with band energies, 2 runs (52 atoms, 60 k-points, spin-polarised): 2.8 min (bands at 60 k-points) and 4.2 min (bands at 77 k-points) on 16 vCPUs (Intel Xeon).", "PBEsol+U DFPT permittivity and Born charges with their ground state (52 atoms, 40 k-points, further k-points of its own for the field's response, spin-polarised): 3.0 min on 16 vCPUs (AMD EPYC).", "phonopy, phonon spectrum and thermal properties from given force constants (26 atoms): 36 s on 4 vCPUs (Intel Xeon).", "phonopy, phonon density of states from given force constants (26 atoms): 6 s on 4 vCPUs (AMD EPYC).", "phonopy, phonon dispersion from given force constants (26 atoms): 2 s on 4 vCPUs (AMD EPYC).", "Together these used 757 vCPU-hours."]}}